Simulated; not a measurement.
{"material": "Hf on α-Ga₂O₃(0001)", "family": "contacts to zinc oxide and gallium oxide", "design": {"semiconductor": "alpha-Ga2O3", "face": "(0001)", "contact": "Hf"}, "name": "Hf on α-Ga₂O₃(0001)", "semiconductor": "alpha-Ga2O3", "semiconductor_face": "(0001)", "contact": "Hf", "contact_structure": "hcp", "contact_space_group": "P6_3/mmc", "spin": "none, so any magnetic order is left out", "terminating_element": null, "segregated_element": null, "method": "Periodic cells of alternating semiconductor and contact, each with two interfaces and its own orientation of the contact, which takes the strain. The learned potential PET-MAD chose each cell's endings and arrangement. Our DFT code then relaxed all but the semiconductor's middle in r²SCAN (PAW, 480 eV). A barrier joins r²SCAN's Fermi level to the bulk's HSE06 band edges through the electrostatic potential in that middle, with spin–orbit coupling in the valence edge. It and the interface energy are means of the cell's two interfaces. The interface energy is against the bulk semiconductor and the strained contact, whose strain energy is the learned potential's, at the chemical potentials given, which are in the middle of any range that is left free, and against the pure element for any added atoms. That with no reservoir has each cell at the potentials that favour it least, of those that the two crystals allow. A relaxation has settled once its forces are under 0.12 eV/Å and the next step promises under 0.03 eV, or once they are under 0.35 eV/Å and two steps have gained under 0.03 eV.", "check_against_measurements": {"summary": "This method failed its comparison with measurements on such contacts. Against published electron barriers of 28 contacts on ZnO and β-Ga₂O₃, it was 0.57 eV off (root mean square), and 0.28 eV too low on average. The difference between two contacts was 0.75 eV off, which is worse than the 0.25 eV of predicting none, as it makes barriers vary with the metal far more than measured ones do. Compounds and interface energies are unchecked. That comparison came before the search was made to favour stoichiometric faces, and a rerun of most of its cases was still worse than predicting none. The calculated gaps of ZnO and β-Ga₂O₃ are only 2.50 and 4.19 eV, against a measured 3.35 (as quoted in Allen's thesis, University of Canterbury, 2008) and 4.88 (as quoted by Mock et al., Physical Review B 96, 245205, 2017), so hole barriers are probably too low. So these values are this method's, and aren't known to be a real contact's.", "properties": {}}, "notes": ["every interface is clean and at 0 K; the search lets the outer 3 to 4 Å of each crystal mix, which for a reactive metal can take up most or all of the contact, as that may be only 11 Å thick", "the search is short and can miss the lowest arrangement, and the barriers have no image lowering or band bending", "the k-mesh is shifted to leave out the zone's centre, so states at a band's very edge aren't sampled; a negative barrier means that the Fermi level lies in the band, and its size is rough", "VASP supplied the band edges' small steps from the k-mesh to the true extrema, and the spin–orbit shift", "in choosing the cells, any more or less O than a stoichiometric face has was priced at whichever end of the semiconductor's range of chemical potentials favours it least"], "caution": "Some of these results are doubtful; see the notes after them.", "electron_barrier_eV": -0.49, "hole_barrier_eV": 5.12, "hse06_band_gap_eV": 4.62, "interface_energy_J_per_m2": -4.54, "interface_energy_with_no_reservoir_J_per_m2": -2.19, "values_are": "means over the cells", "cells_without_a_result": 0, "barrier_standard_error_eV": 0.29, "barrier_standard_error_is": "from the difference between a cell's two interfaces", "chemical_potentials_against_the_elements_eV": {"Ga": -2.59, "O": -1.72, "Hf": 0.0}, "cells": [{"contact_face": "(0001)", "contact_strains_percent": [2.0, 2.0], "area_angstrom2": 64.5, "formula": "Ga54Hf42O92", "electron_barrier_eV": -0.49, "hole_barrier_eV": 5.12, "interface_energy_J_per_m2": -4.54, "rough_electron_barriers_at_the_semiconductors_upper_and_lower_faces_from_the_field_in_its_middle_eV": [-0.2, -0.78], "depth_of_the_deepest_atom_whose_bonding_differs_from_the_bulks_angstrom": 3.9, "k_mesh": [4, 4, 1], "largest_force_eV_per_angstrom": 0.179, "relaxation_settled": true, "thickest_mixed_layer_angstrom": 2.0, "contact_atoms": 42, "contact_atoms_over_3.6_angstrom_from_the_semiconductors": 19, "structure_from_the_learned_potential": {"lattice_angstrom": [[0.0, 8.633, 0.0], [-7.476, -4.317, 0.0], [1.05, -1.317, 36.535]], "species": ["Hf", "Hf", "Hf", "Hf", "Hf", "Hf", "Hf", "O", "O", "Hf", "O", "Hf", "Hf", "Hf", "Hf", "Hf", "Hf", "O", "O", "O", "O", "O", "O", "O", "O", "Ga", "Ga", "Ga", "Ga", "Ga", "Ga", "O", "O", "O", "O", "O", "O", "O", "O", "O", "Ga", "Ga", "Ga", "Ga", "Ga", "Ga", "O", "O", "O", "O", "O", "O", "O", "O", "O", "Ga", "Ga", "Ga", "Ga", "Ga", "Ga", "O", "O", "O", "O", "O", "O", "O", "O", "O", "Ga", "Ga", "Ga", "Ga", "Ga", "Ga", "O", "O", "O", "O", "O", "O", "O", "O", "O", "Ga", "Ga", "Ga", "Ga", "Ga", "Ga", "O", "O", "O", "O", "O", "O", "O", "O", "O", "Ga", "Ga", "Ga", "Ga", "Ga", "Ga", "O", "O", "O", "O", "O", "O", "O", "O", "O", "Ga", "Ga", "Ga", "Ga", "Ga", "Ga", "O", "O", "O", "O", "O", "O", "O", "O", "O", "Ga", "Ga", "Ga", "Ga", "Ga", "Ga", "O", "O", "O", "O", "O", "O", "O", "O", "O", "Ga", "Ga", "Ga", "Ga", "Ga", "Ga", "O", "O", "O", "O", "O", "O", "Hf", "Hf", "Hf", "Hf", "Hf", "Hf", "Hf", "O", "O", "O", "Hf", "Hf", "Hf", "Hf", "Hf", "Hf", "Hf", "Hf", "Hf", "Hf", "Hf", "Hf", "Hf", "Hf", "Hf", "Hf", "Hf", "Hf", "Hf", "Hf", "Hf"], "cartesian_positions_angstrom": [[-3.97, 5.212, -15.688], [-1.856, 7.702, -15.636], [-0.781, 4.522, -15.569], [-6.072, 2.771, -15.547], [-5.084, -0.35, -15.556], [-7.172, -2.837, -15.501], [-2.921, 2.154, -15.513], [-2.26, 5.779, -14.331], [-4.944, -0.362, -13.394], [-0.414, 6.475, -13.251], [-2.995, 2.141, -13.367], [-3.453, 6.986, -12.986], [-1.388, 0.829, -13.058], [-5.837, 4.536, -12.897], [-6.904, -1.028, -13.042], [-2.381, 4.073, -12.861], [-4.908, 1.614, -12.865], [-4.017, 5.155, -12.058], [-7.596, 3.856, -12.081], [-1.657, 5.856, -11.66], [-6.636, 0.865, -11.85], [-5.078, 3.022, -11.408], [-1.071, 3.015, -11.671], [-3.791, -1.152, -11.003], [-6.338, -2.39, -11.39], [-0.186, 5.685, -10.387], [-2.605, 1.347, -10.455], [-4.817, -2.653, -10.354], [-2.541, -1.366, -9.652], [-7.464, -1.598, -9.945], [-5.03, 2.92, -9.584], [-5.751, 4.54, -9.072], [-0.76, 4.333, -9.192], [-0.745, 7.134, -9.231], [-3.41, 5.708, -9.039], [-6.023, 1.428, -9.052], [-3.249, 2.775, -9.078], [-0.974, 1.387, -9.111], [-5.749, -1.526, -8.993], [-3.258, 0.172, -8.846], [-2.439, 4.284, -8.167], [-7.475, 4.358, -8.168], [-5.024, -0.003, -8.108], [0.054, 5.765, -7.497], [-2.509, 1.427, -7.522], [-4.99, -2.881, -7.516], [-6.683, 3.04, -6.849], [-3.989, 4.302, -6.793], [-1.71, 5.652, -6.87], [-1.717, 2.999, -6.816], [-6.506, -0.012, -6.768], [-6.735, -2.994, -6.776], [-1.493, -0.021, -6.797], [-4.263, 1.339, -6.764], [-4.216, -1.321, -6.759], [-0.003, 2.875, -5.889], [-2.482, -1.448, -5.898], [-4.98, 2.893, -5.879], [-4.976, 0.002, -5.273], [-7.482, -4.304, -5.304], [-2.502, 4.307, -5.299], [-3.23, -0.122, -4.531], [-0.772, 1.576, -4.534], [-3.467, 2.867, -4.527], [-5.737, 4.198, -4.54], [-3.248, 5.881, -4.542], [-5.962, -1.444, -4.523], [-0.758, 4.202, -4.55], [-5.756, 1.574, -4.53], [-0.964, 7.179, -4.553], [-2.492, 1.439, -3.657], [-4.984, -2.878, -3.657], [0.0, 5.755, -3.657], [0.0, 2.878, -3.064], [-2.492, -1.439, -3.064], [-4.984, 2.878, -3.064], [-6.72, 0.128, -2.24], [-1.736, 2.75, -2.24], [-6.498, -2.878, -2.24], [-1.736, 0.128, -2.24], [-4.228, -1.567, -2.24], [-1.513, 5.755, -2.24], [-4.228, 4.445, -2.24], [-6.72, 2.75, -2.24], [-4.005, 1.439, -2.24], [-4.984, 0.0, -1.417], [-7.476, -4.316, -1.417], [-2.492, 4.316, -1.417], [-2.492, 1.439, -0.823], [-4.984, 5.755, -0.823], [-7.476, 1.439, -0.823], [-0.757, 1.311, 0.0], [-5.741, -1.311, 0.0], [-0.979, 4.316, 0.0], [-3.249, 5.627, 0.0], [-0.757, 7.322, 0.0], [-3.471, 0.0, 0.0], [-5.741, 1.311, 0.0], [-3.249, 3.006, 0.0], [-5.963, 4.316, 0.0], [0.0, 2.878, 0.823], [-2.492, -1.439, 0.823], [-4.984, 2.878, 0.823], [-4.984, 0.0, 1.417], [-7.476, -4.316, 1.417], [-2.492, 4.316, 1.417], [-4.228, 1.567, 2.24], [-6.72, -0.128, 2.24], [-4.005, -1.439, 2.24], [-6.72, -2.75, 2.24], [-1.736, -0.128, 2.24], [-6.498, 2.878, 2.24], [-1.736, 5.884, 2.24], [-4.228, 4.188, 2.24], [-1.513, 2.878, 2.24], [-2.492, 1.439, 3.064], [-4.984, -2.878, 3.064], [0.0, 5.755, 3.064], [0.0, 2.878, 3.657], [-2.492, -1.439, 3.657], [-4.984, 2.878, 3.657], [-5.73, -1.565, 4.554], [-3.214, 0.091, 4.506], [-6.006, 1.471, 4.462], [-0.798, 7.072, 4.569], [-5.702, 4.451, 4.517], [-0.941, 1.443, 4.597], [-3.227, 2.735, 4.464], [-0.814, 4.44, 4.558], [-3.46, 5.785, 4.579], [-4.996, 0.065, 5.282], [-7.415, -4.34, 5.277], [-2.561, 4.279, 5.282], [-2.436, 1.452, 5.895], [-4.977, -2.875, 5.934], [-0.086, 5.754, 5.902], [-4.14, 1.237, 6.545], [-6.515, 0.04, 6.635], [-4.014, 4.266, 6.744], [-6.77, 2.996, 6.733], [-6.695, -3.054, 6.838], [-1.524, 0.085, 6.996], [-1.786, 3.036, 6.898], [-4.318, -1.4, 7.019], [-1.747, 5.727, 7.023], [-2.569, -1.315, 7.576], [-4.992, 2.551, 7.542], [-7.478, -1.399, 7.579], [-7.383, 4.265, 8.1], [-2.672, 4.389, 8.129], [-5.409, -0.271, 8.341], [-2.259, -1.101, 9.46], [-3.943, 5.062, 9.513], [-3.117, 2.274, 9.668], [-0.267, 1.121, 9.609], [-1.397, 4.536, 9.616], [-6.851, 3.05, 9.569], [-5.095, 1.761, 10.149], [-7.286, -1.141, 10.426], [-4.04, -1.824, 10.733], [-0.899, 6.376, 10.699], [-2.01, 0.858, 10.787], [-2.913, 3.883, 11.014], [-6.246, 4.558, 11.012], [-4.02, 0.204, 11.128], [-6.716, 0.762, 11.098], [-3.162, 2.143, 12.314], [-6.946, 0.801, 13.217], [-3.675, 0.245, 13.314], [-2.59, 5.851, 13.279], [-0.504, -0.488, 13.324], [-1.379, 2.596, 13.381], [-4.732, 3.272, 13.37], [-5.768, -2.296, 13.354], [-7.171, -1.032, 15.883], [-0.785, 6.334, 15.906], [-2.938, 3.901, 15.863], [-5.102, 1.418, 15.826], [-1.889, 0.808, 15.891], [-3.982, -1.646, 15.903], [-6.148, 4.524, 15.919], [-1.505, 2.663, 18.42], [-2.581, 5.747, 18.412], [-4.723, 3.265, 18.385], [-6.837, 0.798, 18.407], [-3.65, 0.199, 18.42], [-5.766, -2.289, 18.398], [-0.447, -0.404, 18.391]]}, "structure_relaxed_in_r2scan": {"lattice_angstrom": [[0.0, 8.633, 0.0], [-7.476, -4.317, 0.0], [1.127, -1.295, 36.356]], "species": ["Hf", "Hf", "Hf", "Hf", "Hf", "Hf", "Hf", "O", "O", "Hf", "O", "Hf", "Hf", "Hf", "Hf", "Hf", "Hf", "O", "O", "O", "O", "O", "O", "O", "O", "Ga", "Ga", "Ga", "Ga", "Ga", "Ga", "O", "O", "O", "O", "O", "O", "O", "O", "O", "Ga", "Ga", "Ga", "Ga", "Ga", "Ga", "O", "O", "O", "O", "O", "O", "O", "O", "O", "Ga", "Ga", "Ga", "Ga", "Ga", "Ga", "O", "O", "O", "O", "O", "O", "O", "O", "O", "Ga", "Ga", "Ga", "Ga", "Ga", "Ga", "O", "O", "O", "O", "O", "O", "O", "O", "O", "Ga", "Ga", "Ga", "Ga", "Ga", "Ga", "O", "O", "O", "O", "O", "O", "O", "O", "O", "Ga", "Ga", "Ga", "Ga", "Ga", "Ga", "O", "O", "O", "O", "O", "O", "O", "O", "O", "Ga", "Ga", "Ga", "Ga", "Ga", "Ga", "O", "O", "O", "O", "O", "O", "O", "O", "O", "Ga", "Ga", "Ga", "Ga", "Ga", "Ga", "O", "O", "O", "O", "O", "O", "O", "O", "O", "Ga", "Ga", "Ga", "Ga", "Ga", "Ga", "O", "O", "O", "O", "O", "O", "Hf", "Hf", "Hf", "Hf", "Hf", "Hf", "Hf", "O", "O", "O", "Hf", "Hf", "Hf", "Hf", "Hf", "Hf", "Hf", "Hf", "Hf", "Hf", "Hf", "Hf", "Hf", "Hf", "Hf", "Hf", "Hf", "Hf", "Hf", "Hf", "Hf"], "cartesian_positions_angstrom": [[-4.113, 5.253, -15.62], [-2.011, 7.727, -15.59], [-0.954, 4.608, -15.497], [-6.217, 2.831, -15.511], [-5.144, -0.275, -15.536], [-7.273, -2.787, -15.504], [-3.041, 2.233, -15.438], [-2.408, 5.848, -14.237], [-5.106, -0.274, -13.354], [-0.556, 6.557, -13.131], [-3.086, 2.166, -13.275], [-3.601, 7.125, -13.017], [-1.492, 0.865, -13.04], [-5.952, 4.631, -12.944], [-7.068, -0.927, -13.048], [-2.567, 4.1, -12.81], [-5.05, 1.721, -12.931], [-4.128, 5.298, -12.083], [-7.645, 3.949, -12.007], [-1.716, 5.986, -11.363], [-6.698, 0.935, -11.815], [-4.971, 3.057, -11.413], [-1.184, 3.073, -11.641], [-3.887, -1.053, -11.0], [-6.418, -2.273, -11.36], [-0.136, 5.678, -10.293], [-2.592, 1.256, -10.414], [-4.871, -2.568, -10.374], [-2.473, -1.475, -9.853], [-7.523, -1.592, -9.948], [-5.002, 2.931, -9.604], [-5.755, 4.521, -9.044], [-0.736, 4.329, -9.105], [-0.73, 7.091, -9.093], [-3.437, 5.712, -9.043], [-5.975, 1.428, -9.029], [-3.232, 2.747, -9.056], [-0.971, 1.385, -9.052], [-5.773, -1.537, -8.94], [-3.201, 0.102, -8.851], [-2.459, 4.285, -8.173], [-7.467, 4.333, -8.159], [-4.976, -0.016, -8.135], [0.046, 5.756, -7.487], [-2.485, 1.406, -7.542], [-4.99, -2.876, -7.547], [-6.684, 3.018, -6.784], [-3.993, 4.306, -6.776], [-1.715, 5.622, -6.806], [-1.723, 2.994, -6.781], [-6.489, -0.006, -6.734], [-6.721, -3.012, -6.739], [-1.477, -0.02, -6.739], [-4.234, 1.32, -6.742], [-4.22, -1.329, -6.723], [0.003, 2.87, -5.902], [-2.484, -1.45, -5.908], [-4.967, 2.882, -5.888], [-4.975, -0.004, -5.292], [-7.476, -4.309, -5.304], [-2.491, 4.311, -5.314], [-3.237, -0.129, -4.496], [-0.76, 1.573, -4.496], [-3.465, 2.877, -4.501], [-5.735, 4.188, -4.503], [-3.243, 5.878, -4.506], [-5.964, -1.442, -4.491], [-0.756, 4.192, -4.513], [-5.742, 1.569, -4.495], [-0.97, 7.182, -4.512], [-2.492, 1.439, -3.657], [-4.984, -2.878, -3.657], [0.0, 5.755, -3.657], [0.0, 2.878, -3.064], [-2.492, -1.439, -3.064], [-4.984, 2.878, -3.064], [-6.72, 0.128, -2.24], [-1.736, 2.75, -2.24], [-6.498, -2.878, -2.24], [-1.736, 0.128, -2.24], [-4.228, -1.567, -2.24], [-1.513, 5.755, -2.24], [-4.228, 4.445, -2.24], [-6.72, 2.75, -2.24], [-4.005, 1.439, -2.24], [-4.984, 0.0, -1.417], [-7.476, -4.316, -1.417], [-2.492, 4.316, -1.417], [-2.492, 1.439, -0.823], [-4.984, 5.755, -0.823], [-7.476, 1.439, -0.823], [-0.757, 1.311, 0.0], [-5.741, -1.311, 0.0], [-0.979, 4.316, 0.0], [-3.249, 5.627, 0.0], [-0.757, 7.322, 0.0], [-3.471, 0.0, 0.0], [-5.741, 1.311, 0.0], [-3.249, 3.006, 0.0], [-5.963, 4.316, 0.0], [0.0, 2.878, 0.823], [-2.492, -1.439, 0.823], [-4.984, 2.878, 0.823], [-4.984, 0.0, 1.417], [-7.476, -4.316, 1.417], [-2.492, 4.316, 1.417], [-4.228, 1.567, 2.24], [-6.72, -0.128, 2.24], [-4.005, -1.439, 2.24], [-6.72, -2.75, 2.24], [-1.736, -0.128, 2.24], [-6.498, 2.878, 2.24], [-1.736, 5.884, 2.24], [-4.228, 4.188, 2.24], [-1.513, 2.878, 2.24], [-2.492, 1.439, 3.064], [-4.984, -2.878, 3.064], [0.0, 5.755, 3.064], [0.0, 2.878, 3.657], [-2.492, -1.439, 3.657], [-4.984, 2.878, 3.657], [-5.738, -1.574, 4.516], [-3.22, 0.094, 4.472], [-5.995, 1.459, 4.431], [-0.791, 7.067, 4.522], [-5.72, 4.447, 4.489], [-0.95, 1.431, 4.553], [-3.217, 2.751, 4.434], [-0.807, 4.441, 4.52], [-3.468, 5.763, 4.527], [-4.992, 0.046, 5.299], [-7.428, -4.346, 5.289], [-2.546, 4.287, 5.314], [-2.43, 1.454, 5.898], [-4.978, -2.907, 5.938], [-0.092, 5.749, 5.902], [-4.142, 1.267, 6.508], [-6.505, 0.059, 6.616], [-4.025, 4.229, 6.727], [-6.788, 2.993, 6.702], [-6.705, -3.061, 6.809], [-1.532, 0.042, 6.921], [-1.754, 3.02, 6.851], [-4.294, -1.394, 6.889], [-1.783, 5.675, 6.921], [-2.572, -1.371, 7.56], [-5.019, 2.535, 7.539], [-7.455, -1.381, 7.614], [-7.422, 4.282, 8.086], [-2.696, 4.296, 8.156], [-5.35, -0.272, 8.348], [-2.253, -1.072, 9.406], [-3.952, 5.155, 9.424], [-3.111, 2.403, 9.528], [-0.309, 1.21, 9.538], [-1.406, 4.571, 9.556], [-6.842, 3.132, 9.512], [-5.073, 1.886, 10.212], [-7.376, -1.091, 10.546], [-4.062, -1.761, 10.689], [-0.914, 6.457, 10.732], [-2.027, 0.919, 10.723], [-2.928, 4.007, 10.971], [-6.309, 4.631, 10.954], [-4.024, 0.262, 11.029], [-6.724, 0.819, 10.944], [-3.277, 2.232, 12.173], [-6.946, 0.823, 13.172], [-3.78, 0.302, 13.196], [-2.62, 5.891, 13.271], [-0.584, -0.389, 13.252], [-1.481, 2.652, 13.287], [-4.807, 3.317, 13.278], [-5.817, -2.201, 13.317], [-7.247, -0.95, 15.815], [-0.814, 6.399, 15.83], [-3.009, 3.956, 15.755], [-5.165, 1.486, 15.754], [-1.945, 0.873, 15.796], [-4.039, -1.561, 15.81], [-6.194, 4.607, 15.833], [-1.568, 2.72, 18.296], [-2.649, 5.785, 18.256], [-4.763, 3.338, 18.266], [-6.89, 0.87, 18.302], [-3.675, 0.263, 18.275], [-5.809, -2.195, 18.282], [-0.504, -0.328, 18.268]]}}], "notes_on_the_results": {"notes": ["in cell 1 one or more of the contact's atoms have at least four O neighbours, as in their oxide, which the mixed layer's thickness can miss; the barrier is that of this reacted interface", "in cell 1 the two interfaces together hold much more O than the semiconductor's formula gives, as the search could add and remove atoms; a real contact with less O to draw on could have another barrier", "at electron barriers under 0.27 eV the Fermi level is inside r²SCAN's own conduction band, whose electrons may hold the barrier up", "in its cell the two crystals have mixed, so the interface isn't abrupt: the barrier there is that of the mixed layer found, and not of the contact's own crystal and face, and the interface energy includes the heat of that reaction, as far as this thin cell and short search let it go", "the search could add or remove atoms at the chemical potentials given, as if from a reservoir, and the interface energy includes what that gained; had the two crystals been their only source, with pure elements left over, the same cells would give −2.19 J/m², or less if those elements reacted in turn"]}, "run_times": ["structure search with the learned potential PET-MAD (188 atoms): 715 s on 16 vCPUs (Intel Xeon).", "r²SCAN relaxation in our DFT code (188 atoms): 572 s on 16 vCPUs (Intel Xeon).", "r²SCAN single point in our DFT code (188 atoms): 2,137 s on 16 vCPUs (AMD EPYC)."]}